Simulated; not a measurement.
{"formula": "Er2Te5O13", "space_group": "P-1", "property": "band gap", "method": {"name": "HSE06, without phonons or spin–orbit coupling, but for the values that name the coupling", "program": "our DFT code", "known_error": "In our tests on crystals other than halides to which it gave 4 to 6 eV, HSE06 missed 14 measured band gaps by 0.4 eV on average, nearly always too narrow, and 28 edges of absorption by as much, either way."}, "notes": ["HSE06's band edges were sought on its k-mesh, at points where the ground state's bands lie at or near their edges, and where its own levels pointed to a narrower gap. So a place that symmetry doesn't fix is usually taken from those bands, and is only rough.", "Real 4f levels can lie within the gap, and absorb light below it.", "Coordinates of k are in the reciprocal axes of the conventional cell.", "The remaining notes are on the crystal's structure and ground state.", "Er is calculated as trivalent, with its 4f electrons held in the core, so their moment and levels are left out. Its PAW file is pslibrary's, regenerated with an added f projector that was set by agreement with VASP.", "The ground state's values with spin–orbit coupling are our DFT code's without it, plus the changes that VASP finds in r²SCAN, since our DFT code can't add it with our PAW files that hold 4f electrons in the core."], "values": {"band_gap_eV": 4.16, "gap_type": "indirect", "valence_top_at": "zone-boundary point k = (0.5, 0, 0)", "conduction_bottom_at": "zone-boundary point k = (0, 0.5, 0.5)", "least_direct_gap_eV": 4.28, "least_direct_gap_at": "near k = (0.48, 0.08, −0.06)", "band_gap_with_spin_orbit_eV": 4.13, "least_direct_gap_with_spin_orbit_eV": 4.24}, "structure": {"cell": {"a": 6.874, "b": 8.55, "c": 10.442, "alpha": 88.67, "beta": 86.64, "gamma": 74.93}, "sites": [["Er", "2i", 0.0021, 0.2643, 0.2631], ["Er", "2i", 0.448, 0.4707, 0.32], ["Te", "2i", 0.1259, 0.3473, 0.6058], ["Te", "2i", 0.1571, 0.8056, 0.1357], ["Te", "2i", 0.2731, 0.3956, 0.9812], ["Te", "2i", 0.2916, 0.8805, 0.4705], ["Te", "2i", 0.4343, 0.9046, 0.8033], ["O", "2i", 0.0437, 0.3506, 0.0644], ["O", "2i", 0.059, 0.8197, 0.534], ["O", "2i", 0.0632, 0.0179, 0.1931], ["O", "2i", 0.0634, 0.268, 0.7804], ["O", "2i", 0.1242, 0.4907, 0.3948], ["O", "2i", 0.2355, 0.4973, 0.6843], ["O", "2i", 0.3115, 0.7345, 0.7904], ["O", "2i", 0.3335, 0.7397, 0.2692], ["O", "2i", 0.3309, 0.225, 0.2781], ["O", "2i", 0.3365, 0.5137, 0.1153], ["O", "2i", 0.3431, 0.9846, 0.624], ["O", "2i", 0.4664, 0.672, 0.4975], ["O", "2i", 0.4597, 0.1923, 0.0172]], "relaxed_in": "r²SCAN+rVV10", "starting_structure": "a measured one from the Crystallography Open Database"}, "ground_state": {"method": "r²SCAN+rVV10", "program": "our DFT code", "energy_above_hull_meV_per_atom": 5, "band_gap_eV": 3.35, "band_gap_with_spin_orbit_eV": 3.32, "magnetic_order_without_4f_moments": "none"}, "notes_on_the_results": {"notes": ["The gap with spin–orbit coupling is HSE06's, less the 0.03 eV that the coupling takes from the gap in VASP's r²SCAN on this structure. That is only an estimate. The least direct gap with it is estimated in the same way. The coupling can't be added in our DFT code, since our PAW files with 4f electrons in the core are only scalar-relativistic."]}, "run_times": {"this_property": ["Our DFT code, HSE06 single point with band energies (40 atoms, 12 k-points, bands at 9 k-points): 14 min on 16 vCPUs (AMD EPYC)."]}}